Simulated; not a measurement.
{"formula": "CaMg(AsO4)F", "space_group": "C2/c", "property": "relaxed structure and formation energy", "method": {"name": "r²SCAN", "program": "dft", "known_error": "On oxides and halides in our tests, it missed measured formation enthalpies by 0.07 eV per atom and volumes by 1% on average."}, "notes": ["A learned potential took the relaxation's first steps, and DFT finished it. No distortion of lower symmetry was looked for, except any that an order of spins or orbitals brings, so the crystal may be unstable against one.", "The hull is built from a list of measured and predicted phases of these elements, in the same method. Most of those were relaxed by a learned potential and then loosely by DFT, which in a few left the potential's cell as it was.", "A label such as O1 counts that element's sites, in the structure's order.", "Our list of phases has no other structure of this formula, so none was compared.", "The gap in r²SCAN is typically 20 to 30% too narrow, by our tests."], "caution": "Some of these results are doubtful; see the notes after them.", "structure": {"cell": {"a": 6.698, "b": 8.944, "c": 7.066, "beta": 113.42}, "sites": [["Ca", "4e", 0, 0.3322, 0.25], ["Mg", "4a", 0, 0, 0], ["As", "4e", 0, 0.6787, 0.25], ["O", "8f", 0.1133, 0.2151, 0.6203], ["O", "8f", 0.179, 0.4379, 0.9231], ["F", "4e", 0, 0.0818, 0.25]], "relaxed_in": "r²SCAN", "before_relaxation": {"source": "a measured one from the Crystallography Open Database", "space_group": "C2/c", "cell": {"a": 6.681, "b": 8.95, "c": 7.047, "beta": 113.1}, "sites": [["Ca", "4e", 0, 0.3322, 0.25], ["Mg", "4a", 0, 0, 0], ["As", "4e", 0, 0.6795, 0.25], ["O", "8f", 0.1135, 0.2149, 0.6205], ["O", "8f", 0.1779, 0.4362, 0.9229], ["F", "4e", 0, 0.0819, 0.25]]}}, "values": {"formation_energy_eV_per_atom": -2.732, "energy_above_hull_meV_per_atom": 0, "cohesive_energy_eV_per_atom": 5.09, "band_gap_eV": 5.11, "gap_is_direct": true, "least_direct_gap_eV": 5.11, "density_g_per_cm3": 3.8, "volume_Å3_per_atom": 12.14, "magnetic_order": "none", "dimensions_of_bonding": 3, "is_polar": false, "nearest_neighbours_Å": {"As–O": 1.69, "Mg–F": 1.91, "Ca–F": 2.24}, "neighbours": {"Ca": "1 F at 2.24 Å and 8 O (6 at 2.42 to 2.63 and 2 at 3.14 Å) [2 more O at 3.75 Å]", "Mg": "2 F at 1.91 Å and 4 O (2 at 2.07 and 2 at 2.12 Å) [MgF₂O₄ octahedron, angles 84 to 96°]", "As": "4 O at 1.69 Å [AsO₄ tetrahedron, angles 104 to 113°]", "O1": "1 As at 1.69 Å, 1 Mg at 2.12 Å and 2 Ca at 2.42 and 2.63 Å", "O2": "1 As at 1.69 Å, 1 Mg at 2.07 Å and 2 Ca at 2.45 and 3.14 Å", "F": "2 Mg at 1.91 Å (135° apart) and 1 Ca at 2.24 Å"}, "shortest_distances_of_other_pairs_Å": {"Ca–As": 3.1, "Ca–Mg": 3.45, "Mg–Mg": 3.53}, "lowest_mixture_of_other_formulas": [{"formula": "Mg2(AsO4)F", "space_group": "Cc", "share_of_atoms": 0.5, "formation_energy_eV_per_atom": -2.554, "structure_is_by_analogy": true}, {"formula": "Ca5(AsO4)3F", "space_group": "P-1", "share_of_atoms": 0.438, "formation_energy_eV_per_atom": -2.649, "structure_is_from": "the Materials Project"}, {"formula": "CaF2", "space_group": "Fm-3m", "share_of_atoms": 0.062, "formation_energy_eV_per_atom": -4.245, "structure_is_from": "the Materials Project"}], "energy_above_that_mixture_meV_per_atom": -30}, "measured": ["Measured at an unlisted temperature: a = 6.681 Å, b = 8.950 Å, c = 7.047 Å and β = 113.10° (Bermanec, Neues Jahrbuch für Mineralogie, Monatshefte, page 289, 1994; COD 9011750). The relaxed volume is 0.2% larger. In the measured cell, the relaxed fractional coordinates put every atom within 0.02 Å of its measured place.", "Measured: density 3.77 g/cm³ (tilasite, single crystal).", "Measured: density 3.77 g/cm³ (tilasite, measured specific gravity).", "Measured: volume 12.11 Å³/atom (diffraction)."], "notes_on_the_results": {"notes": ["In a separate calculation of its elastic constants at 0 K, a strain lowered the structure's energy, so it came out mechanically unstable. These values are for it undistorted.", "The formation energy is relative to fcc Ca, hcp Mg, black As (not its usual form), O₂ molecules and F₂ molecules.", "The relaxed crystal is itself among the listed phases, one from the Materials Project, and the Materials Project or the COD lists a sample in its space group.", "No moments survive from a start with parallel spins.", "The band gap is direct, at Γ."]}, "run_times": {"relaxation_and_ground_state": ["r²SCAN single point (16 atoms, 48 k-points, spin-polarised): 19 s on 4 vCPUs (AMD EPYC).", "r²SCAN single point (16 atoms, 245 k-points): 11 s on 16 vCPUs (AMD EPYC).", "r²SCAN relaxation (16 atoms, 48 k-points, 6 steps): 22 s on 16 vCPUs (AMD EPYC).", "r²SCAN single point with band energies (16 atoms, 48 k-points, bands at 107 k-points): 4 s on 16 vCPUs (AMD EPYC).", "r²SCAN single point with band energies (16 atoms, 48 k-points, bands at 5 k-points): 9 s on 4 vCPUs (AMD EPYC).", "Together these used 12 vCPU-minutes."]}}